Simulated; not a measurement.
{"formula": "CsVS2", "space_group": "C2/c", "property": "orbital make-up of the electronic states", "method": {"name": "r²SCAN+rVV10, with Löwdin's projections of the states", "program": "our DFT code", "known_error": "In our tests on 61 crystals, our DFT code and VASP agreed within 0.05 eV on a centre and 1 point on a share nine times in ten, but another choice of orbitals often changes a share by 10 to 60% of itself, and typically moves a centre by 0.1 eV, or by 0.3 for an early metal's d and 0.7 for a metal's p."}, "notes": ["Our DFT code projects the states on free atoms' orbitals, made orthogonal by Löwdin's method, and our own script averages over energy, so counts and shares are approximate.", "A shell's centre is the mean energy of the middle 80% of its filled states, over all its element's atoms, and its marks are the means around their 10% and 90% points. Its count includes its share of the bonds, so a formally empty shell has one too.", "Energies are from the valence-band top, and states are counted down to −17 eV. A shell may have gaps between its marks, so its centre is a mean and needn't be a level. Weight in a distant band can pull a mark far out, and the centre too.", "The shares of the highest filled and the lowest empty state are means over any states that are degenerate with them. Those within 0.3 eV can differ, since a flatter band nearby can outweigh that state.", "The rest of the states lies in shells that aren't named, such as most elements' outer s, or in no orbital, as between the atoms. Most metals' empty p shells aren't projected on, so their neighbours' counts and shares take in part of that weight.", "The empty d shell of Cs isn't projected on, so the other atoms' shares take in part of that weight.", "These states are calculated without spin–orbit coupling, which would split Cs 5p."], "caution": "The crystal's structure or ground state is in some doubt; see the notes after the results.", "structure": {"cell": {"a": 7.353, "b": 12.323, "c": 5.549, "beta": 111.68}, "sites": [["Cs", "4e", 0, 0.152, 0.25], ["V", "4e", 0, 0.5018, 0.25], ["S", "8f", 0.1839, 0.4009, 0.0939]], "relaxed_in": "r²SCAN+rVV10", "starting_structure": "a calculated one, made by putting other elements into a structure from the Materials Project or the Crystallography Open Database and relaxing it with the learned potential PET-OMat"}, "values": {"filled_shells": {"Cs 5p": {"electrons_per_atom": 6.0, "centre_eV": -9.08, "lower_mark_eV": -9.3, "upper_mark_eV": -8.9}, "V 3d": {"electrons_per_atom": 3.9, "centre_eV": -2.16, "lower_mark_eV": -5.6, "upper_mark_eV": -0.1}, "S 3p": {"electrons_per_atom": 4.8, "centre_eV": -3.53, "lower_mark_eV": -4.5, "upper_mark_eV": -2.6}}, "shares_within_0.3_eV_of_the_valence_band_top_percent": {"V 3d": 87, "S 3p": 4, "the rest": 9}, "shares_within_0.3_eV_of_the_conduction_band_bottom_percent": {"V 3d": 92, "S 3p": 4, "the rest": 4}, "shares_of_the_highest_filled_state_percent": {"V 3d": 91, "S 3p": 3, "the rest": 6}, "shares_of_the_lowest_empty_state_percent": {"V 3d": 95, "the rest": 5}}, "ground_state": {"method": "r²SCAN+rVV10", "program": "our DFT code", "energy_above_hull_meV_per_atom": 66, "magnetic_order": "none"}, "notes_on_the_results": {"notes": ["The highest energy at which Cs 5p holds most of the states is −8.88 eV, and the next band begins 3.75 eV above that.", "The remaining notes are on the crystal's structure and ground state.", "In r²SCAN+rVV10, a gap as narrow as this crystal's is often half the real one, or less."]}, "run_times": {"this_property": ["Our DFT code, r²SCAN+rVV10 single point with density of states (8 atoms, 150 k-points, 1,100-point k-mesh for the density of states): 31 s on 16 vCPUs (Intel Xeon)."]}}